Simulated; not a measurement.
{"formula": "CuMgPdO4", "space_group": "Imma", "property": "magnetic ground state among collinear orders", "method": {"name": "r²SCAN", "program": "dft", "known_error": "On insulators without a U in our tests, it told rightly whether a magnet has a net moment or is an antiferromagnet in 124 of 135, missed measured ordered moments by 0.4 μB on average, and gave an order to 9 of 22 that really have none. Its competing phases and elements may have used any of our builds. Put on one zero, their energies agreed within 0.13 meV per atom in nine of ten, but about one magnetic run in fifty ended in another state."}, "notes": ["The moments are spins alone, and a site's is that within a sphere whose radius is about 0.4 of its atom's shortest bond.", "A label such as O1 counts that element's sites, in the structure's order.", "r²SCAN binds monovalent Cu in oxides too weakly against divalent Cu and the metal, by about 0.1 eV for each Cu atom in our test against measurement. So it makes Cu₂O unstable against CuO and Cu, though the real one is stable."], "caution": "Some of these results are doubtful; see the notes after them.", "structure": {"cell": {"a": 5.754, "b": 5.961, "c": 9.012}, "sites": [["Cu", "4c", 0.25, 0.25, 0.25], ["Mg", "4e", 0, 0.25, 0.6554], ["Pd", "4a", 0, 0, 0], ["O", "8h", 0, 0.0291, 0.2229], ["O", "8i", 0.2309, 0.25, 0.982]], "relaxed_in": "r²SCAN", "starting_structure": "a calculated one from the Alexandria database"}, "values": {"magnetic_order": "antiferromagnetic", "kind_of_order_is_decided_in_this_method": true, "net_moment_μB_per_formula_unit": 0.0, "site_moments_μB": {"Cu": [0.66, -0.66], "O1": [0.16, -0.16, 0.0]}, "list_of_orders": [{"order": "the ground state's order (spins opposed in half of the Cu–Cu pairs at 2.88 Å, half at 5.40 Å and all at 5.96 Å)", "energy_meV_per_magnetic_atom": -4.4}, {"order": "spins opposed in half of the Cu–Cu pairs at 2.88 Å, half at 5.40 Å and none at 5.96 Å", "energy_meV_per_magnetic_atom": -3.0}, {"order": "spins opposed in half of the Cu–Cu pairs at 2.88 Å, none at 5.40 Å and none at 5.96 Å", "energy_meV_per_magnetic_atom": -2.8}, {"order": "spins opposed in none of the Cu–Cu pairs at 2.88 Å, half at 5.40 Å and all at 5.96 Å", "energy_meV_per_magnetic_atom": -0.7}, {"order": "parallel spins", "energy_meV_per_magnetic_atom": 0}, {"order": "spins opposed in all of the Cu–Cu pairs at 2.88 Å, half at 5.40 Å and all at 5.96 Å", "energy_meV_per_magnetic_atom": 8.4}]}, "ground_state": {"method": "r²SCAN", "program": "dft", "energy_above_hull_meV_per_atom": 41}, "notes_on_the_results": {"notes": ["By their coarse meshes of k-points, the list's energies can be several meV off.", "Spins are opposed in half of the Cu–Cu pairs at 2.88 Å. The spins form (110) layers 2.1 Å apart, two up and two down.", "This is the lowest state found from ten collinear starts. The list's distances and energies, per Cu, are from rougher runs with fewer k-points, on the structure relaxed from parallel spins. With the two compared states relaxed and with the full k-points, this state lies 4.9 meV per Cu below parallel spins. The list leaves out further states, from +1.6 up.", "Without a U, the gap in r²SCAN of a compound with moments on an open d shell can be several times too narrow."]}}